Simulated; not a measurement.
{"formula": "LiGe2VO6", "space_group": "P2_1/c", "property": "electric field gradients and quadrupole couplings", "method": {"name": "r²SCAN+U (U = 1 eV on V)", "program": "dft", "known_error": "In our tests on 74 crystals, none a known magnet or with a U, 83 quadrupole couplings lay typically 10% from the measured ones, but small ones can be far off, and in four salts with nearly degenerate d orbitals Fe's Mössbauer splittings were mostly 1.6 to 3 times too large."}, "notes": ["The gradients are for atoms at rest. Vzz is the tensor's principal value of largest size. A coupling is the size of eQVzz/h, for the isotope's tabulated quadrupole moment Q (Stone, IAEA, INDC(NDS)-0833, 2021). A site's number counts its element's sites in the structure's order.", "The gradients are those of the magnetic state, whose order, uneven filling of the orbitals or slight distortion can give a site a gradient or an asymmetry that the structure's symmetry forbids. Where it makes a site's atoms differ, the largest is given. An NQR line leaves out the hyperfine field of that order, which would split it.", "The remaining notes are on the crystal's structure and ground state.", "In our tests on oxides, the gap in r²SCAN with a U missed measured ones by 0.5 eV on average, and was about as often too wide as too narrow.", "r²SCAN+U can choose the wrong magnetic order, or give one to a crystal that really has none."], "caution": "Some of these results are doubtful; see the notes after them.", "values": {"sites": {"Li": {"Vzz_1e21_V_per_m2": 0.05, "asymmetry": 0.67, "isotope": "7Li", "quadrupole_coupling_size_MHz": 0.049, "highest_NQR_line_MHz": 0.026}, "Ge1": {"Vzz_1e21_V_per_m2": -7.37, "asymmetry": 0.26, "isotope": "73Ge", "quadrupole_coupling_size_MHz": 34.9, "highest_NQR_line_MHz": 5.79}, "Ge2": {"Vzz_1e21_V_per_m2": -5.53, "asymmetry": 0.49, "isotope": "73Ge", "quadrupole_coupling_size_MHz": 26.2, "highest_NQR_line_MHz": 4.28}, "V": {"Vzz_1e21_V_per_m2": -7.74, "asymmetry": 0.14, "Vzz_axis": "towards a neighbouring O", "isotope": "51V", "quadrupole_coupling_size_MHz": 9.73, "highest_NQR_line_MHz": 2.08}, "O1": {"Vzz_1e21_V_per_m2": 11.1, "asymmetry": 0.85, "isotope": "17O", "quadrupole_coupling_size_MHz": 6.89, "highest_NQR_line_MHz": 1.87}, "O2": {"Vzz_1e21_V_per_m2": 9.77, "asymmetry": 0.23, "isotope": "17O", "quadrupole_coupling_size_MHz": 6.05, "highest_NQR_line_MHz": 1.79}, "O3": {"Vzz_1e21_V_per_m2": 8.81, "asymmetry": 0.44, "isotope": "17O", "quadrupole_coupling_size_MHz": 5.46, "highest_NQR_line_MHz": 1.58}, "O4": {"Vzz_1e21_V_per_m2": 9.06, "asymmetry": 0.5, "isotope": "17O", "quadrupole_coupling_size_MHz": 5.61, "highest_NQR_line_MHz": 1.61}, "O5": {"Vzz_1e21_V_per_m2": 10.5, "asymmetry": 0.13, "isotope": "17O", "quadrupole_coupling_size_MHz": 6.48, "highest_NQR_line_MHz": 1.94}, "O6": {"Vzz_1e21_V_per_m2": 10.5, "asymmetry": 0.88, "isotope": "17O", "quadrupole_coupling_size_MHz": 6.53, "highest_NQR_line_MHz": 1.76}}}, "structure": {"cell": {"a": 9.865, "b": 8.745, "c": 5.391, "beta": 108.09}, "sites": [["Li", "4e", 0.2446, 0.0103, 0.2857], ["Ge", "4e", 0.0534, 0.1594, 0.7339], ["Ge", "4e", 0.4537, 0.1569, 0.7129], ["V", "4e", 0.2482, 0.6572, 0.2899], ["O", "4e", 0.1114, 0.1873, 0.4575], ["O", "4e", 0.1348, 0.503, 0.3938], ["O", "4e", 0.1343, 0.6671, 0.8867], ["O", "4e", 0.3596, 0.6651, 0.6847], ["O", "4e", 0.3799, 0.5212, 0.2061], ["O", "4e", 0.3831, 0.2083, 0.3808]], "relaxed_in": "r²SCAN+U (U = 1 eV on V)", "starting_structure": "a measured one from the Crystallography Open Database"}, "ground_state": {"method": "r²SCAN+U", "program": "dft", "energy_above_hull_meV_per_atom": 0, "magnetic_order": "antiferromagnetic"}, "notes_on_the_results": {"notes": ["Among the atoms of V, Vzz lies along 2 different directions.", "By Löwdin's projections, V's d orbitals hold 3.22 electrons, and dxy + dx²−y² − (dxz + dyz)/2 − dz² is −0.69, with z along the axis of Vzz. These counts move charge from anions to cations, so they compare only between sites with like neighbours, and to about 0.03 electron. A positive imbalance makes Vzz more positive, but uneven p orbitals, which aren't counted, often outweigh it.", "Where the asymmetry is near 1, Vzz's sign and axis say little.", "The remaining notes are on the crystal's structure and ground state.", "The electrons with a U may settle in several states, and this is the lowest that a search found in this cell."]}, "run_times": {"this_property": ["r²SCAN+U single point with electric field gradients (40 atoms, 90 k-points, spin-polarised): 2.1 min on 16 vCPUs (AMD EPYC).", "r²SCAN+U single point (40 atoms, 90 k-points, spin-polarised): 2.4 min on 16 vCPUs (AMD EPYC).", "Together these used 71 vCPU-minutes."]}}